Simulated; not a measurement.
{"formula": "TaNbPt2", "space_group": "Cmmm", "property": "electron–phonon coupling and superconductivity", "method": {"name": "Harmonic phonons and their coupling to the electrons by linear response in PBEsol, with spin–orbit coupling, and then the isotropic Eliashberg equations, with an assumed μ* of 0.13, the conventional value (arXiv:cond-mat/9604124), which we take at the phonons' root mean square energy", "program": "dft", "known_error": "In our tests on 11 heavy superconductors it gave 0.4 to 3.4 times the measured transition temperatures, and typically 0.8 times."}, "notes": ["The mesh of phonons stands for a supercell 11 Å wide. The electrons' smearing of 0.4 eV, with which the phonons were calculated, can hide a weak charge-density wave. For the sums over the Fermi surface, the phonons and their coupling were interpolated onto a much denser mesh.", "The anisotropic transition temperature is from equations that let the gap vary over the Fermi surface, and follow the density of states away from the Fermi level.", "A transition temperature of zero means that none was found down to 0.1 K.", "It's in PBEsol since we don't run r²SCAN's linear response with spin–orbit coupling."], "caution": "Some of these results are doubtful; see the notes after them.", "values": {"electron_phonon_coupling_lambda": 0.34, "lambda_by_the_element_that_moves": {"Ta": 0.09, "Nb": 0.09, "Pt": 0.16}, "three_lowest_branches_share_of_lambda_percent": 30, "most_strongly_coupled_share_of_the_zone_that_gives_half_of_lambda_percent": 43, "superconducting_temperature_K": 0.0, "superconducting_temperature_at_other_mu_star_K": {"0.10": 0.23, "0.16": 0}, "superconducting_temperature_anisotropic_K": 0.13, "sommerfeld_coefficient_with_phonon_enhancement_mJ_per_K2_per_mol_of_formula_units": 7.1, "states_of_both_spins_at_fermi_level_per_eV_per_atom": 0.56, "plasma_energy_eV": 6.3, "root_mean_square_fermi_speed_1e6_m_per_s": 0.65, "coupling_weighted_logarithmic_mean_phonon_energy_meV": 16, "coupling_weighted_root_mean_square_phonon_energy_meV": 18, "lambda_times_mean_square_phonon_energy_meV2": 110, "phonon_energy_below_which_half_of_lambda_lies_meV": 16, "highest_phonon_energy_meV": 32}, "structure": {"cell": {"a": 5.609, "b": 8.213, "c": 2.803}, "sites": [["Ta", "2a", 0, 0, 0], ["Nb", "2b", 0.5, 0, 0], ["Pt", "4f", 0.25, 0.25, 0.5]], "relaxed_in": "r²SCAN", "starting_structure": "a calculated one from the Alexandria database"}, "ground_state": {"method": "r²SCAN", "program": "dft", "energy_above_hull_meV_per_atom": 8, "magnetic_order": "none"}, "notes_on_the_results": {"notes": ["The values aren't for the structure given, but for the one to which it relaxes again in PBEsol without spin–orbit coupling, where its volume is 1.7% smaller.", "With an eighth of the points on the mesh for the Fermi surface, λ comes out within 1%. The full mesh's density of states is within 3% of the converged one. The phonons' own mesh wasn't refined."]}, "run_times": {"this_property": ["PBEsol single point (4 atoms, 128 k-points): 4 s on 4 vCPUs (Intel Xeon).", "PBEsol relaxation (4 atoms, 600 k-points, 5 steps): 11 s on 4 vCPUs (Intel Xeon).", "PBEsol relaxation (4 atoms, 3,264 k-points, 5 steps): 12 s on 16 vCPUs (Intel Xeon).", "PBEsol+SOC DFPT electron–phonon coupling with its ground state, Boltzmann resistivity and Eliashberg equations (4 atoms, 432 k-points, 16-point q-mesh, 8,192-point fine k- and q-mesh): 36 min on 60 vCPUs (Intel Xeon).", "Together these used 37 vCPU-hours."]}}